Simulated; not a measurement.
{"formula": "Cs2Sc2Sb2S", "space_group": "I4/mmm", "property": "optical response and colour of a metal", "method": {"name": "r²SCAN+rVV10", "program": "dft", "known_error": "In our tests on 21 metals, its reflectance near 633 nm missed the measured one by 4 percentage points in the median, but by 19 to 28 in copper, TiN and AuAl₂, and in an earlier test by 38 in VN."}, "notes": ["The spectrum is that of independent particles, without local fields or spin–orbit coupling. The free electrons' damping isn't calculated, but taken as 0.1 eV. The transitions between bands are smeared by 0.1 eV, and their lifetimes, which would smooth peaks and dips, are left out.", "A reflectance is a flat surface's at normal incidence, and the colour is that of its mirror reflection in daylight. They and ε are means over polarisations. The film is free-standing and has that mean ε, and the sunlight is AM1.5G. The sphere is far smaller than the wavelength, and a value for a range is a mean over photon energy. The dip is the lowest clear local minimum from 390 to 750 nm, and its place is only rough."], "caution": "Some of these results are doubtful; see the notes after them.", "structure": {"cell": {"a": 4.943, "c": 19.164}, "sites": [["Cs", "4e", 0, 0, 0.1828], ["Sc", "4c", 0, 0.5, 0], ["Sb", "4e", 0, 0, 0.4011], ["S", "2a", 0, 0, 0]], "relaxed_in": "r²SCAN+rVV10", "starting_structure": "a calculated one from the Alexandria database"}, "values": {"unscreened_plasma_energy_of_free_electrons_eV": null, "polarisation_of_plasmon_and_onset": "none, as they are those of the mean ε", "lowest_plasmon_eV": null, "interband_onset_eV": null, "reflectance_percent": {"450 nm": 37, "550 nm": 35, "633 nm": 30, "650 nm": 29}, "permittivity_at_633_nm": {"ε1": 9.2, "ε2": 5.5}, "dip_in_reflectance": {"wavelength_nm": 660, "reflectance_percent": 29}, "interband_ε2": {"0.5 eV": 1.3, "0.75 eV": 2.6, "1 eV": 3.7, "1.25 eV": 6.9, "1.5 eV": 6.7, "2 eV": 5.9, "3 eV": 7.5, "5 eV": 5.9}, "colour_CIELAB": {"L*": 65, "a*": -4, "b*": -2, "C*": 5}, "sunlight_absorbed_by_an_opaque_piece_percent": 68, "daylight_through_a_10_nm_film_percent": 45, "width_of_hyperbolic_range_eV": 0.0, "absorption_of_a_small_sphere_in_water_um2_per_um3": {"400 to 700 nm": 13, "700 to 1350 nm": 4.1}, "mean_interband_ε2_from_800_to_2500_nm": 4.4}, "ground_state": {"method": "r²SCAN+rVV10", "program": "dft", "energy_above_hull_meV_per_atom": 0, "magnetic_order": "none"}, "notes_on_the_results": {"notes": ["In this method it is a semimetal, whose few free carriers depend on how the Fermi level is smeared. Their plasma energy comes out about 1.2 eV (1.4 across c and 0.6 along c), which is too rough to count as a value, and the plasmon gets none either.", "Up to 8 eV, the mean ε₂ of the transitions between bands has local peaks of 6.7 at 1.4 eV, 11 at 2.6 eV, 10 at 3.5 eV and 7.8 at 5.2 eV. It is already over 1 at 0.3 eV, the lowest energy that is looked at, so no onset is given.", "At 633 nm, depending on the polarisation, it reflects 33% across c and 25% along c, a contrast of 8 points.", "Between 0.5 and 5 eV, a small sphere of it in water absorbs with its most prominent peak at 3.80 eV, where its cross-section for each volume is 60 μm² per μm³ and ε is −1.9 + 4.6i for the polarisation that absorbs most. The sphere's plasmon needs ε₁ near −3.5 and a small ε₂.", "From 5.58 eV to 6.97 eV, ε₁ is negative for one polarisation and positive for another, and that is the widest of several such stretches. But to count as hyperbolic it has to be larger in size than ε₂ in both, and no such range is 0.05 eV wide. Within that stretch it comes nearest at 6.87 eV, where ε is 0.63 + 3.5i across c and −0.31 + 1.6i along c.", "The remaining notes are on the crystal's structure and ground state.", "The crystal's strongest bonds, judged by their lengths, formed layers before its relaxation, and now form a three-dimensional network."]}, "run_times": {"this_property": ["r²SCAN+rVV10 single point with independent-particle optics (7 atoms, 243 k-points, 112 bands, k·p interpolation between the k-points): 81 s on 4 vCPUs (Intel Xeon)."]}}